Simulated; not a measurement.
{"material": "amorphous SiO₂/largely crystalline HfO₂ with an oxide layer of 75% Rb and 25% U", "family": "dipole layers between amorphous silica and largely crystalline hafnia", "design": {"dopant": "Rb", "codopant": "U", "share": 25}, "added_cations_1e14_per_cm2": {"Rb": 5.44, "U": 1.81}, "method": "Learned potentials made this structure. NEP89 quenched the two films, and PET-MAD relaxed them, and then, with every mass set to 25 u, melted the middle of the stack at 5000 K, held it at 3200 K for 4.5 ps, cooled it to 1400 K in 9 ps and then to 100 K, and relaxed it. r²SCAN at 500 eV (PAW, Γ point, dipole correction) then relaxed it for up to 12 steps, towards 0.12 eV/Å. Atoms tagged 0 stayed where the potentials put them, and those tagged 2 moved as one body. The undoped stacks' and crystalline oxides' values were calculated beforehand in the DFT code, with the same PAW files. A threshold shift is the vacuum step of a blank, which is the same stack with a layer of HfO₂, less this stack's.", "check_against_measurements": "This method missed its check: for six elements, differences between mean shifts were 0.32 V off, where 0.25 was allowed and predicting no change gives 0.44. That supports a large change's direction, and not its size. The other quantities are unchecked. No measured shift was compared for Rb. No measured shift was compared for U.", "limits": "There is no silicon channel, gate metal or fixed charge, and the layer was put at the interface by hand. The potentials have no explicit long-range electrostatics. PET-MAD's energies favour large dipoles more than r²SCAN's do, so it probably exaggerates differences between layers. The slab's free faces can set its gap. The melt's height is fixed by an assumed volume for each oxide, which the added thickness mostly repeats.", "note": "This is one small glass. Its step scatters from glass to glass by 0.6 to 1.2 V, depending on the layer, so only the mean of many is a prediction. A state's shares are as the DFT code divides it among the atoms, and another division would give other shares.", "zero_of_the_shifts": "The blank only adds HfO₂ to HfO₂, which should shift nothing, yet its vacuum step lies 0.26 ± 0.05 V from that of the stack with no layer, for an unknown cause. So the zero of these shifts is unsure by about that much, and those from the blank were mostly more negative than the measured ones.", "threshold_shift_of_all_cells_V": {"mean": -1.321, "standard_error": 0.109, "cells": 113, "mean_from_the_stack_with_no_layer": -1.048}, "left_out_of_the_mean_because": "the gap was under 0.2 eV", "r2SCAN": {"vacuum_step_hafnia_less_silica_eV": 0.622, "slab_gap_eV": 0.005, "highest_filled_state_shares": {"Si": 0.0, "O": 0.94, "Hf": 0.04, "Rb": 0.01, "U": 0.01}, "lowest_empty_state_shares": {"Si": 0.0, "O": 0.08, "Hf": 0.0, "Rb": 0.0, "U": 0.92}, "threshold_shift_V": -2.4, "largest_force_left_eV_per_angstrom": 0.112, "dopants": {"Rb": {"effective_coordination_number": 5.59, "oxygen_bond_angstrom": 2.903, "share_of_its_oxygens_on_Si": 0.43, "share_of_its_oxygens_on_Hf": 0.7}, "U": {"effective_coordination_number": 3.81, "oxygen_bond_angstrom": 2.007, "share_of_its_oxygens_on_Si": 0.5, "share_of_its_oxygens_on_Hf": 0.25}}, "Si_O_Si_bridges": 43, "oxygens_on_one_Si": 11, "O_O_bonds": 0}, "structure_from_the_learned_potentials": {"cell_angstrom": [10.5, 10.5, 30.0], "elements": "Si O O Si O O O O O O O O O O Si O O O O Si O Si O Si O O O Si O O Si O Si Si O O O O O Si O O Si Si Si Si Si O O O O O O Si Si O O O Si Si Si Si O O O O O O Si Si O O O O O Hf O O Hf Hf O O O Hf Hf O Hf O Hf O O Hf O O O O O O O O O O Hf Hf O Hf O Hf Hf Hf O O Hf O O O O O O O O Hf O O O O O O Hf O O Hf O Hf Hf O Hf O Hf Hf Hf O O O Rb O Rb O U Rb O U O O O O Rb Rb O O Rb", "tags": "01100000110010110111111101010010011001101110101111100110110000110000011012222112121222122211122222122121112111112111221112112121122211112221212211111111111111111", "positions_angstrom": [[5.218, 5.362, 8.155], [0.929, 6.187, 11.862], [8.0, 3.801, 9.398], [4.324, 3.213, 6.266], [1.137, 1.319, 6.082], [6.629, 0.207, 6.284], [0.399, 10.289, 8.236], [4.559, 6.758, 7.596], [1.718, 2.554, 10.643], [5.459, 2.154, 13.088], [2.836, 3.386, 5.624], [2.194, 7.564, 6.812], [1.007, 8.358, 10.051], [7.838, 1.337, 8.401], [1.481, 3.564, 9.398], [10.43, 3.783, 9.602], [4.456, 1.588, 6.395], [6.154, 7.32, 11.805], [7.185, 8.813, 13.39], [8.787, 8.761, 13.388], [5.408, 5.621, 9.733], [4.293, 9.956, 9.603], [3.285, 0.622, 10.041], [5.558, 3.04, 11.718], [0.028, 6.51, 5.663], [9.428, 8.94, 14.832], [10.154, 7.907, 7.817], [9.729, 5.978, 11.958], [5.563, 3.87, 5.39], [4.366, 4.037, 7.688], [4.412, 0.894, 13.559], [4.326, 9.26, 6.443], [7.028, 4.199, 6.092], [9.259, 4.806, 9.251], [9.277, 6.021, 10.324], [3.38, 8.829, 8.808], [7.637, 2.713, 6.3], [4.82, 9.094, 10.827], [4.117, 3.035, 11.003], [1.472, 2.885, 6.36], [3.834, 6.211, 11.737], [7.024, 10.038, 11.208], [6.048, 9.04, 12.125], [0.607, 7.782, 6.494], [6.006, 9.548, 17.23], [0.201, 0.11, 6.615], [8.591, 10.33, 11.056], [9.322, 7.384, 12.681], [7.099, 9.518, 20.976], [2.128, 5.213, 16.263], [3.081, 1.209, 12.577], [1.792, 2.91, 7.952], [9.182, 0.542, 6.303], [5.421, 5.985, 11.34], [7.837, 2.231, 9.759], [9.522, 5.233, 7.713], [6.497, 2.288, 10.657], [8.88, 1.4, 10.702], [10.381, 8.952, 9.049], [7.81, 1.194, 6.8], [5.103, 0.162, 6.836], [3.623, 8.076, 7.382], [2.214, 5.027, 9.469], [9.076, 9.333, 9.87], [5.194, 0.178, 8.444], [0.514, 9.245, 5.779], [6.644, 5.122, 7.387], [0.252, 3.848, 5.887], [9.777, 5.136, 6.126], [3.062, 1.809, 11.081], [5.941, 4.593, 12.06], [8.309, 4.967, 5.404], [1.877, 7.414, 19.968], [5.497, 8.356, 22.785], [5.498, 5.637, 22.601], [2.0, 6.892, 24.183], [1.999, 5.638, 22.601], [0.191, 4.455, 21.02], [9.017, 4.723, 19.826], [5.495, 1.636, 24.174], [3.946, 0.855, 18.765], [3.745, 0.343, 24.539], [7.283, 3.175, 16.675], [7.246, 9.474, 23.071], [0.247, 4.229, 23.089], [1.994, 3.111, 22.792], [5.546, 0.521, 20.331], [7.243, 2.783, 24.609], [8.994, 1.636, 24.177], [8.996, 3.114, 22.796], [4.504, 9.524, 16.624], [3.517, 2.856, 19.154], [1.518, 10.291, 15.708], [7.246, 8.038, 24.605], [1.99, 0.388, 22.588], [9.001, 5.642, 22.607], [8.993, 0.389, 22.588], [1.999, 8.358, 22.785], [8.888, 8.224, 19.786], [0.244, 2.783, 24.61], [5.495, 0.385, 22.587], [10.449, 5.972, 18.943], [3.746, 4.226, 23.081], [2.166, 0.116, 20.243], [10.233, 4.107, 15.81], [5.607, 4.914, 20.188], [3.748, 8.04, 24.604], [1.789, 5.55, 20.511], [8.148, 1.77, 17.537], [3.025, 0.413, 16.877], [4.825, 4.343, 18.484], [2.132, 4.489, 18.804], [5.498, 6.89, 24.184], [5.355, 6.872, 20.046], [7.547, 5.863, 19.015], [1.791, 9.823, 18.389], [7.243, 0.342, 24.544], [3.75, 5.595, 24.556], [9.585, 10.253, 18.395], [5.853, 9.596, 18.871], [3.61, 4.542, 20.895], [3.748, 9.474, 23.067], [7.593, 1.216, 19.588], [5.135, 2.45, 20.316], [7.248, 5.595, 24.561], [0.141, 7.99, 17.065], [8.998, 8.361, 22.793], [3.874, 9.89, 20.968], [8.86, 10.296, 20.298], [5.497, 3.11, 22.79], [0.255, 5.595, 24.564], [1.993, 1.636, 24.176], [7.365, 4.194, 20.953], [10.23, 9.926, 16.428], [6.922, 7.804, 19.332], [9.564, 3.348, 18.477], [0.248, 9.476, 23.069], [0.242, 0.341, 24.544], [9.0, 6.893, 24.189], [0.275, 8.166, 18.989], [7.246, 4.228, 23.086], [0.332, 9.753, 20.818], [3.744, 2.784, 24.605], [0.252, 8.039, 24.603], [1.528, 7.436, 14.638], [1.976, 2.02, 20.165], [4.826, 3.762, 15.83], [9.531, 1.286, 16.147], [2.298, 6.82, 10.525], [8.228, 6.157, 16.11], [5.039, 9.971, 13.124], [0.854, 4.201, 17.28], [9.347, 4.673, 12.709], [6.945, 0.261, 16.776], [2.474, 2.402, 17.228], [6.694, 8.045, 17.277], [3.698, 7.087, 17.793], [0.864, 2.078, 14.008], [9.362, 10.009, 12.442], [3.936, 1.155, 15.046], [8.122, 2.674, 14.1]]}, "structure_after_r2SCAN": {"cell_angstrom": [10.5, 10.5, 30.0], "elements": "Si O O Si O O O O O O O O O O Si O O O O Si O Si O Si O O O Si O O Si O Si Si O O O O O Si O O Si Si Si Si Si O O O O O O Si Si O O O Si Si Si Si O O O O O O Si Si O O O O O Hf O O Hf Hf O O O Hf Hf O Hf O Hf O O Hf O O O O O O O O O O Hf Hf O Hf O Hf Hf Hf O O Hf O O O O O O O O Hf O O O O O O Hf O O Hf O Hf Hf O Hf O Hf Hf Hf O O O Rb O Rb O U Rb O U O O O O Rb Rb O O Rb", "tags": "01100000110010110111111101010010011001101110101111100110110000110000011012222112121222122211122222122121112111112111221112112121122211112221212211111111111111111", "positions_angstrom": [[5.218, 5.362, 8.155], [0.974, 6.229, 11.774], [8.008, 3.789, 9.408], [4.324, 3.213, 6.266], [1.137, 1.319, 6.082], [6.629, 0.207, 6.284], [0.399, 10.289, 8.236], [4.559, 6.758, 7.596], [1.746, 2.528, 10.624], [5.55, 2.04, 13.05], [2.836, 3.386, 5.624], [2.194, 7.564, 6.812], [1.024, 8.307, 10.015], [7.838, 1.337, 8.401], [1.504, 3.573, 9.403], [10.447, 3.771, 9.598], [4.456, 1.588, 6.395], [6.161, 7.239, 11.831], [7.216, 8.772, 13.367], [8.818, 8.721, 13.374], [5.387, 5.608, 9.738], [4.325, 9.928, 9.606], [3.329, 0.587, 10.083], [5.586, 2.973, 11.711], [0.028, 6.51, 5.663], [9.503, 8.809, 14.799], [10.154, 7.907, 7.817], [9.766, 5.984, 11.907], [5.563, 3.87, 5.39], [4.366, 4.037, 7.688], [4.485, 0.796, 13.525], [4.326, 9.26, 6.443], [7.028, 4.199, 6.092], [9.272, 4.785, 9.246], [9.276, 6.013, 10.297], [3.38, 8.829, 8.808], [7.637, 2.713, 6.3], [4.849, 8.97, 10.768], [4.119, 3.025, 11.058], [1.472, 2.885, 6.36], [3.841, 6.101, 11.768], [7.017, 9.983, 11.18], [6.081, 8.956, 12.11], [0.607, 7.782, 6.494], [6.271, 9.274, 17.167], [0.201, 0.11, 6.615], [8.581, 10.318, 11.073], [9.344, 7.395, 12.58], [7.423, 9.169, 20.872], [2.336, 4.928, 16.192], [3.135, 1.16, 12.586], [1.792, 2.91, 7.952], [9.182, 0.542, 6.303], [5.439, 5.904, 11.358], [7.833, 2.219, 9.754], [9.522, 5.233, 7.713], [6.45, 2.248, 10.575], [8.85, 1.392, 10.724], [10.381, 8.952, 9.049], [7.81, 1.194, 6.8], [5.103, 0.162, 6.836], [3.623, 8.076, 7.382], [2.222, 5.052, 9.505], [9.096, 9.333, 9.887], [5.194, 0.178, 8.444], [0.514, 9.245, 5.779], [6.644, 5.122, 7.387], [0.252, 3.848, 5.887], [9.777, 5.136, 6.126], [3.079, 1.788, 11.102], [5.995, 4.522, 12.051], [8.309, 4.967, 5.404], [2.196, 7.09, 19.862], [5.853, 7.991, 22.69], [5.854, 5.272, 22.505], [2.356, 6.527, 24.087], [2.355, 5.273, 22.505], [0.566, 4.152, 20.916], [9.341, 4.462, 19.844], [5.851, 1.271, 24.078], [4.237, 0.582, 18.693], [4.101, -0.022, 24.443], [7.458, 2.9, 16.666], [7.602, 9.109, 22.976], [0.603, 3.864, 22.993], [2.35, 2.746, 22.696], [5.857, 0.212, 20.273], [7.6, 2.419, 24.513], [9.35, 1.271, 24.081], [9.353, 2.75, 22.7], [4.785, 9.308, 16.518], [3.81, 2.566, 19.106], [1.71, 10.065, 15.675], [7.602, 7.673, 24.509], [2.346, 0.023, 22.492], [9.357, 5.278, 22.511], [9.35, 0.024, 22.492], [2.355, 7.993, 22.689], [9.203, 7.984, 19.601], [0.601, 2.418, 24.514], [5.851, 0.02, 22.491], [10.748, 5.658, 18.777], [4.103, 3.861, 22.985], [2.489, -0.194, 20.195], [10.448, 3.966, 15.827], [5.968, 4.632, 20.116], [4.104, 7.675, 24.508], [2.172, 5.247, 20.45], [8.413, 1.512, 17.547], [3.257, 0.132, 16.85], [5.178, 4.037, 18.393], [2.491, 4.214, 18.732], [5.854, 6.525, 24.088], [5.618, 6.577, 19.955], [7.838, 5.601, 19.058], [2.118, 9.488, 18.335], [7.6, -0.023, 24.448], [4.106, 5.23, 24.46], [9.913, 10.131, 18.333], [6.09, 9.307, 18.805], [3.967, 4.21, 20.799], [4.104, 9.11, 22.972], [7.869, 0.898, 19.546], [5.466, 2.163, 20.232], [7.604, 5.23, 24.466], [0.334, 7.794, 16.97], [9.354, 7.996, 22.698], [4.201, 9.563, 20.879], [9.189, 10.0, 20.228], [5.853, 2.746, 22.694], [0.611, 5.231, 24.468], [2.35, 1.271, 24.08], [7.695, 3.829, 20.874], [10.416, 9.726, 16.371], [7.187, 7.55, 19.287], [9.799, 3.082, 18.468], [0.605, 9.112, 22.974], [0.598, -0.023, 24.449], [9.356, 6.528, 24.094], [0.613, 7.873, 18.891], [7.603, 3.864, 22.99], [0.661, 9.404, 20.717], [4.101, 2.419, 24.509], [0.608, 7.674, 24.507], [1.491, 7.039, 14.619], [2.293, 1.714, 20.111], [4.97, 3.592, 15.739], [9.755, 1.128, 16.096], [2.397, 6.873, 10.542], [8.451, 5.861, 16.139], [5.029, 9.857, 13.058], [1.106, 3.917, 17.279], [9.451, 4.692, 12.704], [7.278, -0.044, 16.766], [2.677, 2.125, 17.197], [6.919, 7.751, 17.224], [3.989, 6.833, 17.689], [1.137, 1.971, 14.21], [9.354, 10.012, 12.459], [4.077, 1.012, 15.03], [8.336, 2.541, 14.054]]}, "run_times": ["melt and quench of 2 cells with the learned potential PET-MAD, 64 runs (161 atoms): 2,244 to 7,553 s each on 4 vCPUs (AMD EPYC, Intel Xeon).", "r²SCAN relaxation, 122 runs (161 atoms): 326 to 2,683 s each on 16 vCPUs (AMD EPYC, Intel Xeon).", "HSE06 single point, 2 runs (161 atoms): 611 to 837 s each on 16 vCPUs (AMD EPYC)."]}